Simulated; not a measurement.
{"formula": "YRuGa2", "space_group": "P2_1/m", "property": "optical response and colour of a metal", "method": {"name": "r²SCAN", "program": "dft", "known_error": "In our tests on 21 metals, its reflectance near 633 nm missed the measured one by 4 percentage points in the median, but by 19 to 28 in copper, TiN and AuAl₂, and in an earlier test by 38 in VN."}, "notes": ["The spectrum is that of independent particles, without local fields or spin–orbit coupling. The free electrons' damping isn't calculated, but taken as 0.1 eV. The transitions between bands are smeared by 0.1 eV, and their lifetimes, which would smooth peaks and dips, are left out.", "A reflectance is a flat surface's at normal incidence, and the colour is that of its mirror reflection in daylight. They and ε are means over polarisations. The film is free-standing and has that mean ε, and the sunlight is AM1.5G. The sphere is far smaller than the wavelength, and a value for a range is a mean over photon energy.", "The lowest plasmon is taken as the first energy at which ε₁ rises through zero with an ε₂ under 2, or under 5 if that zero is sharp. The strongest peak of energy loss can lie far higher. Over 8 eV ε₁ often grazes zero, so the plasmon can be many eV wide, and another zero could have counted. Its energy hasn't been tested against measurement."], "structure": {"cell": {"a": 4.394, "b": 6.43, "c": 5.361, "beta": 107.83}, "sites": [["Y", "2e", 0.0561, 0.25, 0.1497], ["Ru", "2e", 0.8584, 0.25, 0.5975], ["Ga", "4f", 0.4021, 0.0533, 0.7185]], "relaxed_in": "r²SCAN", "starting_structure": "a calculated one from the Alexandria database"}, "values": {"unscreened_plasma_energy_of_free_electrons_eV": 3.51, "least_unscreened_plasma_energy_over_polarisations_eV": 3.04, "polarisation_of_plasmon_and_onset": "in the direction in which the crystal conducts best", "lowest_plasmon_eV": 16.15, "interband_onset_eV": null, "reflectance_percent": {"450 nm": 47, "550 nm": 51, "633 nm": 53, "650 nm": 53}, "permittivity_at_633_nm": {"ε1": 1.5, "ε2": 19}, "interband_ε2": {"0.5 eV": 43, "0.75 eV": 37, "1 eV": 35, "1.25 eV": 26, "1.5 eV": 26, "2 eV": 18, "3 eV": 12, "5 eV": 8.9}, "colour_CIELAB": {"L*": 77, "a*": 1, "b*": 4, "C*": 4}, "sunlight_absorbed_by_an_opaque_piece_percent": 45, "daylight_through_a_10_nm_film_percent": 26, "width_of_hyperbolic_range_eV": 0.0, "absorption_of_a_small_sphere_in_water_um2_per_um3": {"400 to 700 nm": 16, "700 to 1350 nm": 5.1}, "mean_interband_ε2_from_800_to_2500_nm": 33}, "ground_state": {"method": "r²SCAN", "program": "dft", "energy_above_hull_meV_per_atom": 18, "magnetic_order": "none"}, "notes_on_the_results": {"notes": ["The free electrons' plasma energy is 3.51 eV (4.2 at 23° from a, 3.2 along b and 3.0 at 41° from c). The plasmon is given for light polarised in the direction in which the crystal conducts best. That polarisation's ε₁ first rises through zero at 0.74 eV, but with an ε₂ of 41 that is too damped to count as a plasmon. The lowest zero that is sharp, or has little loss, is the plasmon at 16.15 eV.", "For light polarised in the direction in which the crystal conducts best, the ε₂ of the transitions between bands is already over 1 at 0.3 eV, the lowest energy that is looked at, so no onset is given. A clear window, in which it stays under 1 just above the plasmon, is looked for only where the plasmon lies under 5 eV.", "At 633 nm, by axis, ε is −7.1 + 17i at 4° from a, 3.0 + 18i along b and 8.7 + 21i nearly perpendicular to the ab plane. Depending on the polarisation, the reflectance runs from 49 to 60%, a contrast of 10 points by the unrounded values.", "The absorption of a small sphere of it in water has no strong, clear peak between 0.5 and 5 eV, but rises to 54 μm² per μm³ by 5 eV. The sphere's plasmon needs ε₁ near −3.5 and a small ε₂.", "From 0.92 eV to 5.98 eV, ε₁ is negative for one polarisation and positive for another, and that is the widest of several such stretches. But to count as hyperbolic it has to be larger in size than ε₂ in both, and no such range is 0.05 eV wide. Within that stretch it comes nearest at 1.96 eV, where ε is −7.1 + 17i at 4° from a and 8.6 + 21i nearly perpendicular to the ab plane.", "The remaining notes are on the crystal's structure and ground state.", "Another structure of this formula, one from Alexandria in space group Pnma, lies 13 meV per atom below the crystal."]}, "run_times": {"this_property": ["r²SCAN single point with independent-particle optics (8 atoms, 450 k-points, 117 bands, k·p interpolation between the k-points): 6.2 min on 4 vCPUs (Intel Xeon)."]}}